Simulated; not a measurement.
{"fragment": "cyclo[CCCHCHCH]", "formula": "C5H3", "face": "ZrSi₂(021)", "about": "Part of a network of reactions for the thermal atomic layer deposition of ZrSi2 on itself. The slab was cut from the crystal at rev-vdW-DF2's lattice (a = 3.698, b = 14.789, c = 3.674 Å), and is 8.9 Å thick, with its lowest 56% of atoms held and Si outermost. In rev-vdW-DF2 it had the lowest surface energy, by only 2.8%, of 36 endings of 9 low-index faces that aren't polar, each in its smallest cell, at chemical potentials midway between those of the film's equilibria with its two neighbouring solids. In rev-vdW-DF2's tests of this slab with Cl, CO and an adatom, a finer k-mesh than the energies' moved an energy of adsorption by up to 0.02 eV (1.3%), a wider cell (where the site was the same) by 0.03 eV (2.3%), and more held layers by 0.10 eV (7.1%), where the percentages are of those energies' mean size. By rev-vdW-DF2's static energies this ending would take up more Si even at the film's Si-poor limit, so a lone fragment here binds to a face that would probably be partly covered.", "method": "Plane-wave PAW DFT. rev-vdW-DF2 made the structures and vibrations, from starts that learned potentials proposed, and r²SCAN+rVV10, optB88-vdW and RPBE are single points on those structures. optB88-vdW is close kin to rev-vdW-DF2, so their agreement shows little, and RPBE has no dispersion, so it binds large fragments too weakly. A star marks what is adsorbed. Each fragment is alone in its cell on a clean face, where a film that grows is crowded and rough. Energies are electronic, with no zero-point energy unless they say so. The slab is Zr18Si36, with its lowest 30 atoms held, in a cell of 0.92 nm² by 25 Å, with a dipole correction. Its k-mesh is 2×2 shifted for structures and 3×3 for energies, which are extrapolated from a Gaussian smearing of 0.2 eV. Each energy had a search for lower electronic states. rev-vdW-DF2's also tested for a magnet, and the other methods have spin only where it found one. Free molecules and solids were relaxed in rev-vdW-DF2 too, in cells and meshes of their own, and each method has one cutoff for them and the slab. Atoms count as bonded within 1.22 times the sum of their covalent radii plus 0.1 Å, and hollows of different stacking aren't told apart. Wavenumbers are with the slab held still, so by the reduced mass the stretch of a bond to one of its atoms is too low, by up to about half where that atom is much the lighter.", "search": "The learned potential PET-MAD relaxed 112 starts, which were made by docking it at random sites. It then tried 96 changes to the lowest. Another learned potential relaxed 144 more starts. DFT relaxed 2 of the proposed structures.", "known_errors": ["Against 9 binding energies of H, O and small molecules on Ru, Rh and Ir, derived from measurements, the mean absolute error was 0.33 eV (29% of the mean size) in rev-vdW-DF2, 0.49 (43%) in r²SCAN+rVV10, 0.33 (29%) in optB88-vdW and 0.29 (25%) in RPBE. In rev-vdW-DF2, all of them were too strong. RPBE's error is mostly that of NH₃ and two alkanes, which it binds too weakly or not at all. In rev-vdW-DF2, 7 differences between them of over 0.2 eV (0.61 on average) were 25% off, and 100% had the right sign. So rev-vdW-DF2 missed our pass mark (0.2 eV and 25%, with differences under 50% off and 85% right in sign). Trends between faces are barely tested. No measured case had a halogen, a precursor or a large ligand, or was on Mo or a compound.", "A random 75 early fragments were searched again, about three times as hard and from another seed. In rev-vdW-DF2 that found a state over 0.1 eV lower (3% of a mean formation energy) in 6 of them, by at most 0.8 eV. The larger ones among them had had about 50 to 65 starts on PET-MAD, where later ones have 112."], "formation_energy_eV": {"reaction": "5 CH4(g) → cyclo[CCCHCHCH]* + 8.5 H2(g)", "rev-vdW-DF2": 5.29, "r²SCAN+rVV10": 6.07, "optB88-vdW": 5.27, "RPBE": 6.75, "range": "1.48 eV, 25% of their mean size (0.80 eV without RPBE)", "signs": "agree"}, "in_rev-vdW-DF2": {"bonded": "C to 1 Si and 1 Zr (×2)", "bonds_to_the_slab_Å": {"C1–Si(s)": [1.91], "C1–Zr(s)": [2.56], "C2–Si(s)": [1.91], "C2–Zr(s)": [2.56]}, "own_bonds_Å": {"C1–C2": 1.5, "C2–C3": 1.42, "C3–H4": 1.09, "C3–C5": 1.41, "C5–H6": 1.09, "C1–C7": 1.42, "C5–C7": 1.41, "C7–H8": 1.09}, "bader_charge_e": -1.81, "bader_charges_e": {"C1": -0.86, "C2": -0.86, "C3": -0.08, "H4": 0.04, "C5": -0.04, "H6": 0.04, "C7": -0.08, "H8": 0.04}, "work_function_eV": {"clean": 4.95, "with_it": 4.58}, "d_band_centre_of_the_bonded_atoms_when_clean_eV": 1.3, "largest_move_of_a_slab_atom_Å": 0.2, "wavenumbers_cm-1": "87 156 217 273 291 302 568 575 721 793 807 853 864 984 1048 1077 1133 1208 1290 1384 1405 3097 3101 3127", "poses_and_their_eV_above_it_on_the_structures_mesh": [["C to 1 Si and 1 Zr (×2)", 0.0], ["C to 1 Si and 1 Zr (×2); C to 1 Zr (×2); C to 1 Si", 0.19]], "structure_Å": "C1 0.00 0.00 0.70; C2 -0.84 -1.25 0.70; C3 -1.70 -1.15 1.83; H4 -2.41 -1.91 2.14; C5 -1.45 0.07 2.49; H6 -1.98 0.43 3.37; C7 -0.42 0.76 1.82; H8 0.02 1.70 2.14; Zr(s) -0.75 1.73 -1.03; Si(s) 1.49 0.14 -0.48; Zr(s) -2.73 -1.21 -1.03; Si(s) -0.41 -2.68 -0.48"}, "run_times": ["a search for a fragment's poses with the learned potential PET-MAD (62 atoms): 712 s on 16 vCPUs (Intel Xeon).", "relaxations with a learned potential, and not DFT (62 atoms): 24 s on one shared H100.", "rev-vdW-DF2 relaxation of a slab, 3 runs (54 to 62 atoms): 18 to 255 s each on 16 vCPUs (AMD EPYC, Intel Xeon).", "rev-vdW-DF2 single point on a slab, with a search for lower electronic states, 3 runs (54 to 62 atoms): 11 to 199 s each on 16 vCPUs (AMD EPYC).", "r²SCAN+rVV10 single point on a slab, with a search for lower electronic states, 2 runs (54 to 62 atoms): 44 to 105 s each on 16 vCPUs (AMD EPYC, Intel Xeon).", "optB88-vdW single point on a slab, with a search for lower electronic states, 2 runs (54 to 62 atoms): 20 to 50 s each on 16 vCPUs (AMD EPYC, Intel Xeon).", "RPBE single point on a slab, with a search for lower electronic states, 2 runs (54 to 62 atoms): 16 to 17 s each on 16 vCPUs (AMD EPYC).", "rev-vdW-DF2 force constants of an adsorbate by finite differences in the DFT code, 2 runs (62 atoms): 157 to 764 s each on 16 vCPUs (AMD EPYC, Intel Xeon)."]}